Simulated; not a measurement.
{"formula": "Ba3Ir4Sn4", "space_group": "I-43m", "property": "Mössbauer parameters", "of": {"nucleus": "119Sn"}, "method": {"name": "r²SCAN", "program": "dft", "known_error": "In our tests its isomer shifts missed 27 measured ones by 0.12 mm/s on average, and its splittings were typically a quarter off, and too large for tin(II)."}, "notes": ["The parameters are for atoms at rest. Velocities are for the γ ray of 23.87 keV. The splitting has the sign of eQVzz, for the excited level's tabulated quadrupole moment Q of −132 mb (Stone, IAEA, INDC(NDS)-0833, 2021).", "The isomer shift is against CaSnO₃ or SnO₂, from the density at the nucleus by a straight line that is fitted to the measured shifts of 27 sites. How well it ranks similar crystals hasn't been tested.", "Spin–orbit coupling is left out, which can move the gradients at and beside Ir and Sn. In our tests it moved some heavy elements' by next to nothing, and Bi's in Bi₂Se₃ by over half."], "structure": {"cell": {"a": 8.247}, "sites": [["Ba", "6b", 0, 0.5, 0.5], ["Ir", "8c", 0.1222, 0.1222, 0.1222], ["Sn", "8c", 0.3069, 0.3069, 0.3069]], "relaxed_in": "r²SCAN", "starting_structure": "a calculated one, made by putting other elements into a structure from the Materials Project or the Crystallography Open Database and relaxing it with the learned potential PET-OMat"}, "values": {"sites": {"Sn": {"isomer_shift_mm_per_s": 1.78, "quadrupole_splitting_mm_per_s": 1.26, "Vzz_1e21_V_per_m2": -15.2, "asymmetry": 0, "Vzz_axis": "along ⟨111⟩ (towards a neighbouring Ir)"}}}, "ground_state": {"method": "r²SCAN", "program": "dft", "energy_above_hull_meV_per_atom": 0, "magnetic_order": "none"}, "notes_on_the_results": {"notes": ["By Löwdin's projections, Sn's valence shell holds 1.36 s and 2.76 p electrons, of which the p orbital along the axis of Vzz holds 0.99 electrons, and the two across it 0.89 each on average. These counts move charge from anions to cations, so they compare only between sites with like neighbours, and to about 0.03 electron. In our tests an imbalance of under 0.2 electron followed the gradient poorly. In a few test crystals an s electron was worth about +3.6 mm/s of shift, and a p electron −0.4."]}, "run_times": {"this_property": ["r²SCAN single point with electric field gradients, 2 runs (11 atoms): 18 s (7×7×7 k-mesh) and 27 s (9×9×9 k-mesh) on 4 vCPUs (AMD EPYC).", "r²SCAN single point (11 atoms, 7×7×7 k-mesh): 24 s on 4 vCPUs (AMD EPYC).", "Together these used 4.6 vCPU-minutes."]}}